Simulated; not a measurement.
{"formula": "As1.8Sb0.2Te3", "space_group": "R-3m", "property": "random alloy", "of": {"alloy": "(As1-xSbx)2Te3", "x": 0.1}, "method": {"name": "r²SCAN+rVV10 on a special quasirandom cell of 75 atoms, at 0 K and without the entropy of mixing; the gap is HSE06's without spin–orbit coupling, self-consistent on one k-point, plus what a dense mesh adds in the end members, and with degenerate band edges averaged", "program": "The DFT code, and icet 4.0 for the arrangement", "known_error": "In our tests on 27 semiconductors to which it gave under 1 eV, HSE06 missed the measured gap by 0.2 eV on average."}, "notes": ["A point with no name holds a band edge of an end member, and in the alloy may lie on a valley's slope.", "In our tests two codes' mixing energies differed by up to 1.3 meV per atom, which here would be 0.04 eV in the interaction parameter.", "The cell holds only 3 Sb atoms, so it is a rough stand-in for a random alloy.", "The distances are means over each shared site's 6 nearest atoms.", "The formation energy is relative to grey As, rhombohedral Sb and trigonal Te.", "Coordinates of k are in the reciprocal axes of the conventional cell."], "caution": "Some of these results are doubtful; see the notes after them.", "values": {"band_gap_eV": 0.65, "band_gap_with_spin_orbit_eV": null, "gap_type": null, "valence_top_at": "near k = (0, 0.13, 1.23)", "conduction_bottom_at": "near k = (0, 0.1, 1.18)", "least_direct_gap_eV": 0.66, "gaps_to_the_conduction_edge_at_other_points_eV": {"near k = (0.13, 0.13, 0)": 0.76, "Γ": 0.78, "zone-boundary point k = (0.5, 0, 0.5)": 0.83, "zone-boundary point k = (0, 0.5, 1)": 0.88, "near k = (0.07, 0.07, 0)": 0.91}, "bowing_at_this_x_eV": null, "end_members_gaps_in_this_structure_eV": {"As2Te3": 0.52, "Sb2Te3": 0.43}, "mixing_energy_meV_per_atom": 1.5, "interaction_parameter_eV_per_shared_site": 0.042, "formation_energy_eV_per_atom": -0.003, "density_g_per_cm3": 6.18, "volume_Å3_per_atom": 29.11, "volume_above_vegards_law_percent": 1.2, "mean_nearest_neighbour_distances_Å": {"As–Te": 2.93, "Sb–Te": 3.05}}, "structure": {"cell": {"a": 4.083, "c": 30.247}, "sites": [[{"As": 0.9, "Sb": 0.1}, "6c", 0, 0, 0.3961], ["Te", "3a", 0, 0, 0], ["Te", "6c", 0, 0, 0.2175]], "relaxed_in": "r²SCAN+rVV10", "starting_structure": "one between the relaxed As2Te3 and Sb2Te3, both begun in the structure of As2Te3, which is a calculated one from the Materials Project"}, "ground_state": {"method": "r²SCAN+rVV10", "program": "dft", "energy_above_hull_meV_per_atom": 16}, "notes_on_the_results": {"notes": ["The gap lies 0.1 eV above the line between the end members', and may be too wide by about as much, since so small a cell lacks the larger clusters that would narrow it. The rise could instead come from a band edge that is a different state in each end member.", "The direct and indirect gaps are too close to tell which is the smaller.", "The gap with spin–orbit coupling has no value, since the coupling was calculated in r²SCAN+rVV10, whose gap is too small here, beside the coupling's strength in these elements, for its change to be carried over safely to HSE06.", "The bowing has no value, since the gap is in doubt. Taken as they stand, the gaps would give −1.23 eV.", "That figure is of the gap from near k = (0, 0.13, 1.23) to near k = (0, 0.1, 1.18), which is 0.52 eV in As2Te3 and 0.70 in Sb2Te3.", "Among measured and predicted phases the hull is of As2Te3 (C2/m) and another form of Sb2Te3 (R-3m), and lies 14 meV per atom below the end members in this structure, from which the mixing energy is taken.", "The structure is the supercell's average, in As2Te3's symmetry, and the atoms lie up to 0.39 Å from its sites. A learned potential took the relaxation's first steps, and DFT finished it."]}, "run_times": {"this_property": ["r²SCAN+rVV10 single point, 2 runs (5 atoms, 100 k-points): 4 s and 7 s (spin-polarised) on 4 vCPUs.", "r²SCAN+rVV10 relaxation, 2 runs (5 atoms): 18 s (144 k-points, 7 steps) and 35 s (338 k-points, 6 steps) on 4 vCPUs (Intel Xeon).", "r²SCAN+rVV10 single point with band energies, 6 runs (5 atoms): from 6 s (15 k-points, bands at 9 k-points) to 14 s (200 k-points, bands at 106 k-points) on 4 vCPUs, summing to 50 s.", "r²SCAN+rVV10 single point with band energies (75 atoms, 1 k-point, bands at 22 k-points): 4.8 min on 16 vCPUs (Intel Xeon).", "r²SCAN+rVV10+SOC single point with band energies, 3 runs (5 atoms, bands at 9 k-points): from 10 s (100 k-points) to 15 s (15 k-points) on 4 vCPUs, summing to 38 s.", "r²SCAN+rVV10+SOC single point with band energies, 2 runs: 12 s (5 atoms, 100 k-points, with a search for the band edges over many further k-points) and 5.0 min (75 atoms, 1 k-point, bands at 2 k-points) on 16 vCPUs.", "The learned potential PET-MAD, first guess at the structure, which DFT may not use (5 atoms): 15 s on 4 vCPUs (AMD EPYC).", "r²SCAN+rVV10 single point, 5 runs (5 atoms): from 6 s (100 k-points, light settings) to 9 s (100 k-points, spin-polarised, light settings) on 4 vCPUs (AMD EPYC), summing to 40 s.", "r²SCAN+rVV10 relaxation (5 atoms, 121 k-points, 7 steps): 11 s on 4 vCPUs (AMD EPYC).", "r²SCAN+rVV10 relaxation, 2 runs: 8 s (5 atoms, 338 k-points, 6 steps) and 3.5 min (75 atoms, 2×2×2 k-mesh, 10 steps) on 16 vCPUs (AMD EPYC).", "r²SCAN+rVV10 single point with band energies, 3 runs (5 atoms, 169 k-points): from 6 s (bands at 23 k-points) to 11 s (bands at 88 k-points) on 4 vCPUs (AMD EPYC), summing to 23 s.", "The learned potential PET-MAD, relaxations of the shaken end members, with the choice of their supercell (75 atoms): 59 s on 4 vCPUs (AMD EPYC).", "HSE06 single point with band energies, 4 runs (5 atoms, bands at 9 k-points): from 19 s (121 k-points) to 32 s (15 k-points) on 16 vCPUs (Intel Xeon), summing to 1.7 min.", "icet and the learned potential PET-MAD, search for a special quasirandom structure, and its relaxation to start DFT from (75 atoms): 81 s on 4 vCPUs (AMD EPYC).", "HSE06 single point with unfolded bands, 2 runs (75 atoms, 1 k-point): 6.4 min (bands at 1 k-point) and 25 min (bands at 7 k-points) on 60 vCPUs (Intel Xeon).", "Together these used 36 vCPU-hours.", "Of these, the runs added for a random alloy's supercell (methods run: r²SCAN+rVV10, a learned potential, HSE06, r²SCAN+rVV10+SOC) used 36 vCPU-hours.", "A calculation may also rest on runs that weren't added for it.", "Its runs, timed or not, include those on its pure end members."]}}